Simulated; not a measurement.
{"formula": "PbTe", "space_group": "Fm-3m", "property": "point defect", "of": {"defect": "Co on Pb's site"}, "method": {"name": "HSE06 supercell at one k-point, with the atoms held where r²SCAN+rVV10 left them after a search in PBEsol, and corrected for its size", "program": "VASP 6.6.1, with our DFT code for the band gap and the permittivities, our DFT code for the step to the valence-band top, and pydefect 0.10.1 for the correction", "known_error": "Twelve levels of V to Ni in five semiconductors, none an oxide or halide, lay 0.2 eV too near the valence band on average and up to 0.75. Any check of this hybrid's levels against measurement, here or in the notes, used r²SCAN's step from the supercell's highest filled level to the valence-band top. None was repeated with the hybrid's own step, which is used here. That step is calculated in our DFT code, and is taken to be the same in VASP."}, "notes": ["Charges from +3 to −3 were calculated, in a supercell of 54 atoms whose images lie 13.8 Å apart. There, at one mean-value k-point, away from Γ, VASP relaxed 46 defect structures with PBEsol, and then, with r²SCAN+rVV10, the best at each charge that the defect held. A relaxation stops, often at its first step in the second functional, once it is predicted to gain under 4 meV more in the first or 8 meV in the second, and that gain is counted. One that runs out of steps may have up to 50 meV left. The size correction (after Kumagai and Oba) uses a static permittivity of over 200.", "Where Co has a partly filled d or f shell, its levels are less sure, since its structures and spins come from semilocal functionals, and a hybrid too can misplace such a shell.", "The remaining notes are on the crystal's structure and ground state.", "The ground state's two gaps alone don't show whether spin–orbit coupling has inverted the bands.", "Without spin–orbit coupling, the gap in r²SCAN+rVV10 of a compound of Pb, Bi or Po can be far wider than the real one, as it is in PbTe and Bi₂Te₃.", "With spin–orbit coupling a gap in r²SCAN+rVV10 is usually too narrow, unless the bands are inverted, so it needn't be nearer the real one than the gap without."], "caution": "Some of these results are doubtful; see the notes after them.", "values": {"host_band_gap_eV": 1.15, "stable_charges": [0, -1], "transition_levels": [{"charges": "0/-1", "above_valence_band_eV": 1.01, "below_conduction_band_eV": 0.14}]}, "structure": {"cell": {"a": 6.491}, "sites": [["Pb", "4a", 0, 0, 0], ["Te", "4b", 0.5, 0.5, 0.5]], "relaxed_in": "r²SCAN+rVV10", "starting_structure": "a calculated one from the Materials Project"}, "ground_state": {"method": "r²SCAN+rVV10", "program": "our DFT code", "energy_above_hull_meV_per_atom": 0, "magnetic_order": "none"}, "notes_on_the_results": {"notes": ["VASP then ran HSE06 on five of the defect's structures and on the perfect cell, with the atoms held. Those are the states that were stable in r²SCAN or might become so, with any other spin that lay lowest in PBEsol but that neither of the two could hold, and the hybrid hasn't tested any other charge. The valence-band top is the perfect cell's highest level, moved by HSE06's own step from its k-point to the true top, and the gap of 1.1 eV is HSE06's by our DFT code. These values leave out spin–orbit coupling, which narrows the ground state's gap by 0.93 eV. The step from the perfect cell's highest filled level to the valence-band top is 0.33 eV, by two HSE06 runs in our DFT code on r²SCAN+rVV10's structures: the perfect supercell at its one k-point, and the crystal's own cell on a k-mesh. Having only one k-point shifts that level, usually downwards through the exact exchange, and counting the step from it cancels that error.", "As the Fermi level rises through the gap, the defect's charge goes from 0 to −1. (0/−1) lies 1.01 eV above the valence-band top and 0.14 eV below the conduction-band bottom. No positive state was found to be stable in the gap.", "Counting from the valence-band top, the study from r²SCAN+rVV10's energies, in the same gap, has (0/−1) at 0.83 eV.", "At a charge of 0, with three unpaired electrons and 93% of the atoms' spin on one Co, it has 4 Te at 2.67 Å, where Pb had 6 Te at 3.25 Å (of which 2 Te are now 3.91 Å away), and lies 0.7 Å off the site. At a charge of −1, with two unpaired electrons and 97% of the atoms' spin on one Co, it has 4 Te at 2.64 to 2.83 Å and 3 Pb at 3.04 to 3.07 Å, where Pb had 6 Te at 3.25 Å (of which 3 Te are now 5.22 to 5.27 Å away), and lies 2.6 Å off the site.", "In HSE06 some of the charge is in a band at a charge of +1 and −2, so those are left out.", "At a charge of −1 it has moved so far that it is really an interstitial beside a vacancy. Only the nearest neighbours are listed, so longer bonds may be left out.", "The remaining notes are on the crystal's structure and ground state.", "The crystal's relaxation moved far from the starting structure.", "The crystal's relaxation began in space group Pnma with 8 atoms in the primitive cell, and ended within 0.03 Å of the higher symmetry of space group Fm-3m."]}, "run_times": {"this_property": ["Our DFT code, r²SCAN single point, 2 runs (2 atoms): 3 s (8×8×8 k-mesh) and 6 s (5×5×5 k-mesh) on 4 vCPUs (Intel Xeon).", "Our DFT code, r²SCAN single point with band energies, 3 runs (2 atoms): from 3 s (5×5×5 k-mesh, bands at 47 k-points) to 6 s (5×5×5 k-mesh, bands at 13 k-points) on 4 vCPUs, summing to 13 s.", "Our DFT code, HSE06 single point with band energies (2 atoms, 6×6×6 k-mesh, bands at 1 k-point): 8 s on 16 vCPUs (AMD EPYC).", "Our DFT code, r²SCAN DFPT Γ-point phonons, permittivity and Born charges with their ground state (2 atoms, 7×7×7 k-mesh, 11×11×11 k-mesh for the density and further k-points of its own for the field's response): 46 s on 4 vCPUs (AMD EPYC).", "Our DFT code, r²SCAN DFPT Γ-point phonons with their ground state (2 atoms, 11×11×11 k-mesh): 12 s on 4 vCPUs (AMD EPYC).", "pydefect, finite-size charge corrections, 55 runs: 2 to 3 s each on 4 vCPUs, summing to 2.4 min.", "Our DFT code, HSE06 single point of the perfect supercell for the step to the valence-band top (54 atoms, 1 k-point): 17 s on 16 vCPUs (Intel Xeon).", "Our DFT code, HSE06 single point with band edges for the step to the valence-band top (2 atoms, 392 k-points): 5 s on 16 vCPUs (Intel Xeon).", "Its runs, timed or not, include those on the perfect crystal, and the semilocal search for the defect's structures."]}}